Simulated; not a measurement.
{"title": "The residual resistivity of Rh (fcc) with I on sites of Rh, 5.8 for each 100 of all its sites", "composition, at.%": {"Rh": 94.2, "I": 5.8}, "the perfect crystal": "Rh (fcc), Fm-3m (225)", "series": ["The residual resistivity of Rh (fcc) with I on sites of Rh", "The residual resistivity of Rh (fcc) with defects, about 6 for each 100 of all the crystal's sites", "The residual resistivity of metals with I on sites of the host, about 6 for each 100 of all the crystal's sites"], "method": "The Kubo–Greenwood formula, summed by our own script on the levels and velocities of plane-wave PAW DFT in VASP 6.6.1, in r²SCAN, PBEsol and LDA, all on structures that PBEsol relaxed at 400 eV on 2×2×2 k-points. Each method has one self-consistent run on each cell, on 8 other inequivalent k-points, at 400 eV, with a Gaussian smearing of 0.1 eV and the PBE PAW datasets Rh and I. The runs have no spin, and no moments were tried. A periodic cell conducts perfectly by itself, so each one's conductivity, as a mean over directions, was summed with an added scattering rate η of 0.1 to 0.5 eV (a Lorentzian's half width), and fitted to 1/(ρ + aη) + cη. The result is the cells' mean ρ, and the extrapolation is our own. The atoms are at rest, so it leaves out phonons, as well as grain boundaries, surfaces, spin–orbit coupling and localisation beyond the cell.", "structures found by": "Three supercells of different shapes each had 208 Rh sites. In each, 12 random Rh atoms were replaced by I. Each cell was shaken and relaxed on the learned potential PET-MAD, and PBEsol then relaxed its atoms and its cell. The disorder is frozen in, and wasn't annealed. We didn't calculate whether the crystal would hold so much, or would hold it in this form, so a real film may instead have other defects, clusters or a second phase.", "our tests": "We compared about 680 of our results with about 3 defects for each 100 sites, in PBEsol, with the dilute limit by another method and program, which they needn't match exactly. In hosts with ample carriers, about 530 defects with no spin gave a median of 0.99 times that limit, with four fifths between 0.78 and 1.22 times, and all between 0.3 and 2.5. Another 70 weak scatterers, whose limit is under 5 µΩ·cm, gave 0.8 to 2.3 times, and 34 that were run with spin 0.2 to 1.9. In semimetals and other hosts with few carriers, 46 gave 0.1 to 3.3 times. That leaves out the cases that we call unresolved and ten whose guests lay in another place, and no larger amount was compared. The functionals share these errors, so their spread is no bound on them.", "lab check": "This method narrowly passed its lab check on crystals. r²SCAN (or PBEsol, for three with moments) was off by a factor of 1.32 on average, where our limit for passing is 1.35, against the measured residual resistivities of 21 crystals with 2 to 26% of vacancies or solutes. It gave 0.6 to 1.3 times the measured value, but 3.5 times for one nitride whose perfect crystal is unstable. It put in the right order all ten pairs that differ only in amount, and whose measured values differ by over 20%. None had interstitials or exchanged atoms, and none was of NiAl, TiN, Ru, Mo, Rh or Ir.", "results": {"r²SCAN": {"the residual resistivity, in µΩ·cm": 25.1, "the same from each cell alone, µΩ·cm": [25.0, 24.5, 25.7], "the same from η of 0.2 to 0.6 eV, µΩ·cm": 25.6, "the same for the perfect crystal, which should give zero, µΩ·cm": 0.3, "states at the Fermi level, per eV and atom": 1.2, "the perfect crystal's states there": 1.1}, "PBEsol": {"the residual resistivity, in µΩ·cm": 24.8, "the same from each cell alone, µΩ·cm": [24.8, 24.3, 25.5], "the same from η of 0.2 to 0.6 eV, µΩ·cm": 25.4, "the same for the perfect crystal, which should give zero, µΩ·cm": 0.3, "states at the Fermi level, per eV and atom": 1.3, "the perfect crystal's states there": 1.2}, "LDA": {"the residual resistivity, in µΩ·cm": 24.7, "the same from each cell alone, µΩ·cm": [24.6, 24.2, 25.4], "the same from η of 0.2 to 0.6 eV, µΩ·cm": 25.2, "the same for the perfect crystal, which should give zero, µΩ·cm": 0.3, "states at the Fermi level, per eV and atom": 1.3, "the perfect crystal's states there": 1.2}}, "the methods' range, as % of their mean": 2, "the resistivity over the number of defects for each 100 of all the sites, µΩ·cm": {"r²SCAN": 4.4, "PBEsol": 4.3, "LDA": 4.3}, "each element's rough share of the states at the Fermi level within the atoms' spheres, in r²SCAN, %": {"Rh": 99, "I": 1}, "the relaxed cells, in PBEsol": {"density, g/cm³": 12.4, "the perfect crystal's density, g/cm³": 12.7, "swelling over the perfect crystal with as many sites, % by volume (unsure by 0.5 points or more)": 3.5, "the largest principal strain of any cell against the perfect crystal, at equal volumes, % (unsure by up to 2 points)": 0.2, "rms move of the atoms from their sites, Å": 0.08, "shortest and typical distance from an atom of the first element to the nearest of the second, Å": {"I–I": [3.15, 3.56], "I–Rh": [2.54, 2.65], "Rh–Rh": [2.6, 2.64]}}, "the first cell": {"vectors, Å": [[3.826, -9.542, 9.554], [3.805, -7.637, -11.461], [13.363, 5.729, 0.015]], "atoms, Å": [["Rh", 17.16, -3.83, -9.53], ["Rh", 17.16, -5.74, -7.64], ["Rh", 17.19, -7.61, -5.75], ["Rh", 15.35, -11.46, -3.8], ["Rh", 17.19, -9.47, -3.87], ["Rh", 19.1, -7.64, -3.84], ["Rh", 15.26, -13.43, -1.92], ["Rh", 19.12, -9.5, -1.91], ["Rh", 11.47, -5.74, -9.55], ["Rh", 13.37, -3.87, -9.51], ["Rh", 15.32, -1.92, -9.48], ["Rh", 9.47, -9.52, -7.7], ["Rh", 11.51, -7.65, -7.69], ["Rh", 13.38, -5.76, -7.62], ["Rh", 15.25, -3.86, -7.66], ["Rh", 9.5, -11.46, -5.69], ["Rh", 11.46, -9.53, -5.71], ["Rh", 13.36, -7.62, -5.73], ["Rh", 15.27, -5.73, -5.72], ["Rh", 17.14, -3.84, -5.78], ["Rh", 9.53, -13.41, -3.83], ["Rh", 11.41, -11.46, -3.78], ["Rh", 13.35, -9.48, -3.79], ["Rh", 15.25, -7.62, -3.82], ["Rh", 17.15, -5.76, -3.83], ["Rh", 9.5, -15.29, -1.92], ["Rh", 11.44, -13.44, -1.96], ["Rh", 13.41, -11.47, -1.95], ["Rh", 15.24, -9.51, -1.94], ["Rh", 17.23, -7.64, -1.94], ["Rh", 15.28, -11.45, -0.02], ["Rh", 17.25, -9.52, 0.06], ["Rh", 19.1, -7.63, 0.05], ["Rh", 5.66, -7.65, -9.59], ["Rh", 7.6, -5.78, -9.62], ["Rh", 9.59, -3.88, -9.62], ["Rh", 5.7, -9.54, -7.64], ["Rh", 7.55, -7.63, -7.71], ["Rh", 9.59, -5.75, -7.67], ["Rh", 11.5, -3.87, -7.64], ["Rh", 13.37, -1.92, -7.63], ["Rh", 15.29, 0.0, -7.6], ["Rh", 5.7, -11.52, -5.81], ["Rh", 7.6, -9.59, -5.77], ["Rh", 11.51, -5.68, -5.72], ["Rh", 13.39, -3.83, -5.72], ["Rh", 15.26, -1.97, -5.77], ["Rh", 7.62, -11.51, -3.84], ["Rh", 9.51, -9.57, -3.78], ["Rh", 11.46, -7.59, -3.8], ["Rh", 13.37, -5.71, -3.81], ["Rh", 15.29, -3.83, -3.83], ["Rh", 7.61, -13.38, -1.93], ["Rh", 9.43, -11.49, -1.95], ["Rh", 11.44, -9.46, -1.96], ["Rh", 13.32, -7.56, -1.93], ["Rh", 15.28, -5.68, -1.94], ["Rh", 17.16, -3.84, -1.84], ["Rh", 7.6, -15.29, -0.01], ["Rh", 9.43, -13.39, -0.03], ["Rh", 13.35, -9.48, -0.01], ["Rh", 17.23, -5.69, 0.04], ["Rh", 15.34, -9.47, 1.95], ["Rh", 17.26, -7.59, 2.0], ["Rh", 3.8, -7.67, -7.63], ["Rh", 5.62, -5.78, -7.69], ["Rh", 5.7, -7.63, -5.77], ["Rh", 7.59, -5.78, -5.65], ["Rh", 9.58, -3.86, -5.63], ["Rh", 11.55, -1.94, -5.65], ["Rh", 13.36, 0.01, -5.73], ["Rh", 7.61, -7.61, -3.73], ["Rh", 9.56, -5.68, -3.72], ["Rh", 11.47, -3.84, -3.77], ["Rh", 13.36, -1.96, -3.77], ["Rh", 5.74, -11.5, -1.87], ["Rh", 7.65, -9.53, -1.85], ["Rh", 9.54, -7.61, -1.89], ["Rh", 11.47, -5.73, -1.89], ["Rh", 13.35, -3.83, -1.88], ["Rh", 15.28, -2.04, -1.87], ["Rh", 7.62, -11.45, 0.02], ["Rh", 9.51, -9.48, 0.04], ["Rh", 11.45, -7.61, 0.03], ["Rh", 13.33, -5.69, 0.03], ["Rh", 15.26, -3.84, 0.06], ["Rh", 7.63, -13.36, 1.92], ["Rh", 9.47, -11.42, 1.96], ["Rh", 11.41, -9.47, 1.97], ["Rh", 13.32, -7.61, 1.98], ["Rh", 15.28, -5.68, 1.98], ["Rh", 17.19, -3.82, 1.95], ["Rh", 13.37, -9.47, 3.9], ["Rh", 15.3, -7.6, 3.84], ["Rh", 17.19, -5.7, 3.84], ["Rh", 3.83, -5.74, -5.75], ["Rh", 5.65, -3.79, -5.67], ["Rh", 7.6, -1.88, -5.64], ["Rh", 3.81, -7.66, -3.81], ["Rh", 5.71, -5.73, -3.8], ["Rh", 7.62, -3.84, -3.82], ["Rh", 9.59, -1.9, -3.83], ["Rh", 11.48, 0.01, -3.81], ["Rh", 13.33, 1.97, -3.8], ["Rh", 5.72, -7.6, -1.83], ["Rh", 7.62, -5.7, -1.87], ["Rh", 9.59, -3.84, -1.87], ["Rh", 11.45, -1.91, -1.9], ["Rh", 13.27, 0.0, -1.89], ["Rh", 5.75, -9.55, 0.02], ["Rh", 7.61, -7.62, 0.0], ["Rh", 9.55, -5.73, 0.02], ["Rh", 11.45, -3.83, 0.01], ["Rh", 13.32, -1.96, 0.02], ["Rh", 5.75, -11.41, 1.92], ["Rh", 7.62, -9.51, 1.93], ["Rh", 9.53, -7.62, 1.92], ["Rh", 11.46, -5.72, 1.94], ["Rh", 13.37, -3.83, 1.93], ["Rh", 15.27, -1.97, 1.98], ["Rh", 7.61, -11.42, 3.83], ["Rh", 9.53, -9.53, 3.84], ["Rh", 11.45, -7.61, 3.85], ["Rh", 13.38, -5.72, 3.84], ["Rh", 15.27, -3.81, 3.87], ["Rh", 13.41, -7.64, 5.75], ["Rh", 15.27, -5.7, 5.74], ["Rh", 17.2, -3.81, 5.74], ["Rh", 5.76, -13.3, 3.81], ["Rh", 3.82, -3.77, -3.79], ["Rh", 5.67, -1.87, -3.83], ["Rh", 7.62, 0.05, -3.82], ["Rh", 3.87, -5.74, -1.89], ["Rh", 5.69, -3.84, -1.9], ["Rh", 9.61, 0.05, -1.91], ["Rh", 11.47, 1.94, -1.91], ["Rh", 13.34, 3.84, -1.91], ["Rh", 3.85, -7.69, 0.02], ["Rh", 5.71, -5.72, 0.03], ["Rh", 7.64, -3.85, 0.06], ["Rh", 9.62, -1.9, 0.04], ["Rh", 11.46, 0.0, 0.03], ["Rh", 13.34, 1.94, 0.01], ["Rh", 5.72, -7.65, 1.93], ["Rh", 7.64, -5.79, 1.89], ["Rh", 9.6, -3.82, 1.89], ["Rh", 11.48, -1.92, 1.94], ["Rh", 13.33, -0.01, 1.96], ["Rh", 5.72, -9.53, 3.83], ["Rh", 7.63, -7.63, 3.83], ["Rh", 9.56, -5.78, 3.81], ["Rh", 11.49, -3.81, 3.79], ["Rh", 13.36, -1.9, 3.83], ["Rh", 15.28, -0.03, 3.8], ["Rh", 5.73, -11.42, 5.72], ["Rh", 7.62, -9.52, 5.73], ["Rh", 9.54, -7.63, 5.73], ["Rh", 11.51, -5.78, 5.73], ["Rh", 13.37, -3.81, 5.74], ["Rh", 15.27, -1.9, 5.72], ["Rh", 11.48, -7.66, 7.64], ["Rh", 13.38, -5.78, 7.61], ["Rh", 15.31, -3.8, 7.6], ["Rh", 1.9, -3.69, -1.92], ["Rh", 3.81, -1.88, -1.91], ["Rh", 5.67, 0.05, -1.91], ["Rh", 3.81, -3.77, -0.02], ["Rh", 5.68, -1.88, 0.03], ["Rh", 7.65, 0.05, 0.01], ["Rh", 9.57, 1.91, 0.0], ["Rh", 11.47, 3.8, 0.0], ["Rh", 3.83, -5.75, 1.94], ["Rh", 5.64, -3.83, 1.83], ["Rh", 7.65, -1.85, 1.85], ["Rh", 9.59, 0.02, 1.88], ["Rh", 11.46, 1.91, 1.92], ["Rh", 3.81, -7.66, 3.82], ["Rh", 5.68, -5.79, 3.84], ["Rh", 9.59, -1.84, 3.79], ["Rh", 11.46, 0.02, 3.84], ["Rh", 5.7, -7.66, 5.73], ["Rh", 7.6, -5.81, 5.76], ["Rh", 11.5, -1.85, 5.73], ["Rh", 5.71, -9.55, 7.64], ["Rh", 7.6, -7.67, 7.64], ["Rh", 9.54, -5.81, 7.68], ["Rh", 1.89, -1.89, 0.01], ["Rh", 3.79, -0.01, -0.02], ["Rh", 5.71, 1.86, 0.01], ["Rh", 1.9, -3.78, 1.95], ["Rh", 3.77, -1.89, 1.9], ["Rh", 5.72, 0.0, 1.9], ["Rh", 3.81, -3.84, 3.81], ["Rh", 3.81, -5.75, 5.72], ["Rh", 3.82, -7.64, 7.63], ["Rh", 17.17, -3.81, 9.55], ["I", 17.26, -11.45, -1.86], ["I", 9.52, -7.65, -5.72], ["I", 11.34, -11.37, -0.26], ["I", 15.31, -7.6, -0.01], ["I", 13.59, -11.33, 2.06], ["I", 7.52, -4.07, -7.54], ["I", 5.74, -9.58, -3.82], ["I", 15.25, 0.02, -3.81], ["I", 15.24, 0.0, 0.02], ["I", 7.65, -1.91, -1.89], ["I", 7.46, -3.79, 3.67], ["I", 9.7, -3.85, 5.9]]}, "run_times": ["relaxations with the learned potential PET-MAD, and not DFT, 4 runs (208 atoms): 29 to 39 s each on 4 vCPUs (AMD EPYC, Intel Xeon).", "PBEsol relaxation, in VASP, 4 runs (208 atoms): 1,520 to 3,873 s each on 32 vCPUs (AMD EPYC, Intel Xeon).", "r²SCAN single point with optical matrix elements, in VASP, 6 runs (208 atoms): 2,583 to 5,827 s each on 32 vCPUs (AMD EPYC).", "PBEsol single point with optical matrix elements, in VASP, 6 runs (208 atoms): 1,540 to 8,204 s each on 32 vCPUs (AMD EPYC, Intel Xeon).", "LDA single point with optical matrix elements, in VASP, 6 runs (208 atoms): 1,987 to 5,682 s each on 32 vCPUs (AMD EPYC)."]}